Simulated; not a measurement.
{"material": "amorphous SiO₂/largely crystalline HfO₂ with an oxide layer of 75% Ca and 25% Sc", "family": "dipole layers between amorphous silica and largely crystalline hafnia", "design": {"dopant": "Ca", "codopant": "Sc", "share": 25}, "added_cations_1e14_per_cm2": {"Ca": 5.44, "Sc": 1.81}, "method": "Learned potentials made this structure. NEP89 quenched the two films, and PET-MAD relaxed them, and then, with every mass set to 25 u, melted the middle of the stack at 5000 K, held it at 3200 K for 4.5 ps, cooled it to 1400 K in 9 ps and then to 100 K, and relaxed it. r²SCAN at 500 eV (PAW, Γ point, dipole correction) then relaxed it for up to 12 steps, towards 0.12 eV/Å. Atoms tagged 0 stayed where the potentials put them, and those tagged 2 moved as one body. The undoped stacks' and crystalline oxides' values were calculated beforehand in the DFT code, with the same PAW files. A threshold shift is the vacuum step of a blank, which is the same stack with a layer of HfO₂, less this stack's.", "check_against_measurements": "This method missed its check: for six elements, differences between mean shifts were 0.32 V off, where 0.25 was allowed and predicting no change gives 0.44. That supports a large change's direction, and not its size. The other quantities are unchecked. No measured shift was compared for Ca. Measured with Sc alone, in other stacks: −0.05 V for a whole film of its oxide, with fixed charge taken out (Adachi et al., ECS Transactions 11(4), 157, 2007).", "limits": "There is no silicon channel, gate metal or fixed charge, and the layer was put at the interface by hand. The potentials have no explicit long-range electrostatics. PET-MAD's energies favour large dipoles more than r²SCAN's do, so it probably exaggerates differences between layers. The slab's free faces can set its gap. The melt's height is fixed by an assumed volume for each oxide, which the added thickness mostly repeats.", "note": "This is one small glass. Its step scatters from glass to glass by 0.6 to 1.2 V, depending on the layer, so only the mean of many is a prediction. A state's shares are as the DFT code divides it among the atoms, and another division would give other shares.", "zero_of_the_shifts": "The blank only adds HfO₂ to HfO₂, which should shift nothing, yet its vacuum step lies 0.26 ± 0.05 V from that of the stack with no layer, for an unknown cause. So the zero of these shifts is unsure by about that much, and those from the blank were mostly more negative than the measured ones.", "threshold_shift_of_all_cells_V": {"mean": -0.64, "standard_error": 0.078, "cells": 128, "mean_from_the_stack_with_no_layer": -0.376}, "r2SCAN": {"vacuum_step_hafnia_less_silica_eV": -2.053, "slab_gap_eV": 2.61, "highest_filled_state_shares": {"Si": 0.01, "O": 0.92, "Hf": 0.0, "Ca": 0.07, "Sc": 0.0}, "lowest_empty_state_shares": {"Si": 0.0, "O": 0.4, "Hf": 0.6, "Ca": 0.0, "Sc": 0.0}, "threshold_shift_V": 0.032, "largest_force_left_eV_per_angstrom": 0.067, "dopants": {"Ca": {"effective_coordination_number": 4.56, "oxygen_bond_angstrom": 2.314, "share_of_its_oxygens_on_Si": 0.62, "share_of_its_oxygens_on_Hf": 0.42}, "Sc": {"effective_coordination_number": 5.1, "oxygen_bond_angstrom": 2.084, "share_of_its_oxygens_on_Si": 0.27, "share_of_its_oxygens_on_Hf": 0.82}}, "Si_O_Si_bridges": 41, "oxygens_on_one_Si": 14, "O_O_bonds": 0}, "structure_from_the_learned_potentials": {"cell_angstrom": [10.5, 10.5, 28.0], "elements": "Si O O Si O O Si O O O O O O O O O O O Si Si O Si O O O O Si Si O O Si O O Si Si O Si O Si Si O O O O Si Si O O O O O O O Si Si O O O Si Si Si O O Si O O O Si O O O Si O Hf Hf O Hf O O O Hf O O Hf O O O O O O Hf Hf Hf O O O O Hf O Hf Hf O O Hf Hf O O Hf O Hf Hf O Hf O Hf O Hf O O O O O Hf O O Hf O O O Hf O O O O O O O O O O O Hf O Hf Ca O Ca O Ca Ca O Ca O O Ca O Sc O Sc O O", "tags": "11011001011100100110111101100100010001010000011110010010001101101000101011122212211221222112121122221112122112222112111122112212112121122122111211111111111111111", "positions_angstrom": [[5.68, 8.114, 11.437], [3.663, 6.747, 9.473], [6.627, 9.704, 5.191], [9.401, 0.437, 10.622], [8.453, 5.972, 13.799], [6.718, 4.893, 7.385], [4.509, 2.993, 8.098], [5.885, 2.885, 8.951], [7.6, 8.615, 7.483], [1.669, 4.789, 13.026], [6.169, 6.888, 12.302], [9.19, 0.347, 12.27], [5.556, 5.339, 5.048], [1.045, 4.351, 5.708], [3.897, 9.541, 9.539], [8.348, 3.036, 8.048], [1.243, 9.675, 5.322], [7.482, 4.623, 10.013], [0.388, 4.866, 11.962], [0.204, 8.68, 6.098], [3.994, 7.995, 11.489], [9.418, 10.026, 13.699], [8.56, 8.634, 13.539], [9.214, 7.936, 9.492], [4.457, 6.346, 7.167], [8.113, 10.29, 9.766], [3.193, 8.16, 10.073], [7.862, 9.688, 6.268], [9.864, 2.401, 6.011], [0.755, 4.039, 10.602], [4.021, 10.445, 8.207], [7.293, 3.114, 5.6], [2.915, 6.08, 5.074], [0.763, 2.662, 9.686], [3.371, 5.82, 8.23], [4.822, 3.277, 6.518], [7.117, 3.914, 8.628], [0.131, 9.977, 10.231], [1.555, 5.878, 5.964], [8.332, 7.39, 14.588], [3.652, 4.265, 8.647], [3.831, 10.454, 5.087], [1.917, 5.953, 7.545], [3.85, 1.557, 8.297], [6.113, 4.17, 6.046], [5.224, 0.12, 13.02], [6.611, 8.086, 10.01], [9.73, 3.976, 12.798], [5.914, 9.62, 11.961], [1.891, 1.73, 5.94], [5.171, 9.845, 7.226], [1.951, 1.789, 10.229], [8.015, 0.734, 6.756], [0.844, 2.901, 6.444], [8.781, 4.379, 14.07], [9.223, 9.119, 5.59], [2.683, 10.059, 7.372], [0.941, 3.118, 8.058], [0.215, 8.672, 9.307], [7.814, 8.794, 9.131], [2.395, 0.167, 5.885], [10.366, 6.308, 11.66], [0.507, 9.653, 13.915], [8.362, 2.306, 6.577], [1.599, 8.054, 9.872], [4.749, 7.971, 5.168], [0.517, 7.113, 5.706], [4.431, 6.442, 5.553], [9.664, 4.102, 15.436], [0.293, 8.938, 7.705], [9.794, 1.91, 10.084], [5.069, 9.499, 5.627], [0.187, 9.268, 17.171], [6.371, 2.371, 18.703], [5.1, 8.323, 15.49], [3.724, 9.178, 21.133], [4.842, 7.429, 21.422], [6.207, 0.426, 22.894], [2.286, 4.137, 18.914], [3.723, 5.683, 21.134], [4.84, 0.428, 21.419], [4.864, 5.674, 17.176], [9.507, 7.459, 15.685], [7.505, 9.172, 22.523], [3.724, 2.18, 21.132], [10.307, 7.583, 19.352], [8.975, 5.675, 21.134], [6.251, 2.172, 20.936], [8.649, 0.422, 22.944], [4.516, 4.042, 11.986], [9.237, 3.785, 17.483], [2.257, 9.176, 22.526], [1.048, 5.754, 18.701], [3.4, 3.93, 22.946], [5.958, 1.514, 12.991], [5.051, 3.846, 19.241], [8.649, 3.92, 22.943], [4.839, 3.931, 21.42], [8.654, 7.424, 22.95], [7.502, 2.171, 22.52], [2.154, 0.215, 14.211], [1.699, 5.245, 16.677], [3.593, 0.289, 12.84], [2.254, 2.178, 22.522], [3.93, 0.575, 17.469], [0.958, 3.929, 22.896], [8.976, 9.172, 21.133], [1.231, 9.153, 18.886], [3.35, 3.995, 15.146], [10.093, 7.424, 21.425], [10.089, 3.923, 21.42], [1.005, 9.167, 20.942], [7.504, 5.673, 22.523], [10.368, 0.457, 19.204], [6.311, 8.978, 18.836], [3.406, 7.431, 22.952], [1.353, 2.23, 18.815], [7.335, 7.206, 18.402], [7.427, 4.211, 18.333], [5.372, 0.47, 19.19], [6.253, 9.17, 20.938], [6.212, 7.424, 22.896], [3.458, 4.257, 17.082], [2.821, 2.264, 17.354], [6.208, 3.927, 22.894], [2.254, 5.679, 22.526], [5.047, 9.221, 17.283], [1.001, 2.172, 20.938], [8.043, 1.926, 17.525], [9.432, 0.419, 17.209], [6.252, 5.674, 20.938], [2.077, 7.468, 18.194], [1.002, 5.672, 20.94], [10.297, 3.736, 19.243], [5.38, 1.98, 17.012], [3.4, 0.43, 22.944], [8.974, 2.171, 21.13], [2.919, 10.186, 15.945], [0.963, 7.423, 22.901], [0.958, 0.428, 22.895], [8.034, 9.629, 17.931], [6.012, 5.712, 18.756], [5.038, 7.45, 19.386], [10.09, 0.423, 21.42], [6.834, 1.684, 15.061], [3.531, 7.481, 14.768], [2.916, 2.648, 11.993], [1.598, 2.025, 14.079], [1.488, 7.556, 15.838], [3.996, 5.765, 13.076], [6.872, 7.486, 15.296], [6.486, 3.362, 11.816], [9.787, 5.723, 17.708], [8.942, 0.33, 15.086], [8.24, 6.395, 11.204], [2.495, 0.274, 18.882], [1.422, 3.88, 14.812], [0.116, 2.168, 17.182], [9.107, 7.682, 17.652], [5.479, 10.015, 14.537], [7.425, 3.561, 14.064]]}, "structure_after_r2SCAN": {"cell_angstrom": [10.5, 10.5, 28.0], "elements": "Si O O Si O O Si O O O O O O O O O O O Si Si O Si O O O O Si Si O O Si O O Si Si O Si O Si Si O O O O Si Si O O O O O O O Si Si O O O Si Si Si O O Si O O O Si O O O Si O Hf Hf O Hf O O O Hf O O Hf O O O O O O Hf Hf Hf O O O O Hf O Hf Hf O O Hf Hf O O Hf O Hf Hf O Hf O Hf O Hf O O O O O Hf O O Hf O O O Hf O O O O O O O O O O O Hf O Hf Ca O Ca O Ca Ca O Ca O O Ca O Sc O Sc O O", "tags": "11011001011100100110111101100100010001010000011110010010001101101000101011122212211221222112121122221112122112222112111122112212112121122122111211111111111111111", "positions_angstrom": [[5.73, 8.292, 11.416], [3.621, 6.742, 9.49], [6.627, 9.704, 5.191], [9.37, 0.563, 10.455], [8.591, 6.188, 13.487], [6.718, 4.893, 7.385], [4.509, 2.993, 8.098], [5.881, 2.901, 8.968], [7.6, 8.615, 7.483], [1.723, 5.108, 12.798], [6.237, 7.248, 12.499], [9.134, 0.614, 12.076], [5.556, 5.339, 5.048], [1.045, 4.351, 5.708], [3.947, 9.54, 9.523], [8.348, 3.036, 8.048], [1.243, 9.675, 5.322], [7.515, 4.681, 9.968], [0.487, 5.042, 11.692], [0.204, 8.68, 6.098], [4.06, 8.048, 11.462], [9.53, 10.247, 13.404], [8.709, 8.84, 13.21], [9.208, 8.014, 9.482], [4.457, 6.346, 7.167], [8.086, 10.376, 9.639], [3.222, 8.187, 10.064], [7.862, 9.688, 6.268], [9.864, 2.401, 6.011], [0.993, 4.066, 10.493], [4.021, 10.445, 8.207], [7.293, 3.114, 5.6], [2.915, 6.08, 5.074], [0.812, 2.654, 9.635], [3.371, 5.82, 8.23], [4.822, 3.277, 6.518], [7.117, 3.914, 8.628], [0.089, 10.067, 10.154], [1.555, 5.878, 5.964], [8.646, 7.606, 14.275], [3.652, 4.265, 8.647], [3.831, 10.454, 5.087], [1.917, 5.953, 7.545], [3.85, 1.557, 8.297], [6.113, 4.17, 6.046], [5.33, 0.295, 12.816], [6.656, 8.09, 10.006], [9.779, 4.171, 12.455], [5.924, 9.866, 11.642], [1.891, 1.73, 5.94], [5.171, 9.845, 7.226], [1.942, 1.72, 10.196], [8.015, 0.734, 6.756], [0.844, 2.901, 6.444], [8.925, 4.599, 13.766], [9.223, 9.119, 5.59], [2.683, 10.059, 7.372], [0.941, 3.118, 8.058], [0.224, 8.715, 9.308], [7.818, 8.845, 9.101], [2.395, 0.167, 5.885], [10.437, 6.433, 11.25], [0.628, 9.918, 13.508], [8.362, 2.306, 6.577], [1.629, 8.177, 9.898], [4.749, 7.971, 5.168], [0.517, 7.113, 5.706], [4.431, 6.442, 5.553], [9.89, 4.422, 15.073], [0.293, 8.938, 7.705], [9.798, 2.027, 9.952], [5.069, 9.499, 5.627], [0.339, 9.62, 16.722], [6.527, 2.748, 18.218], [5.418, 8.306, 15.204], [3.907, 9.571, 20.649], [5.024, 7.822, 20.938], [6.389, 0.819, 22.41], [2.477, 4.536, 18.505], [3.905, 6.076, 20.65], [5.022, 0.821, 20.936], [5.146, 6.193, 16.633], [9.957, 7.682, 15.198], [7.688, 9.565, 22.039], [3.907, 2.573, 20.648], [10.477, 7.973, 18.862], [9.157, 6.068, 20.65], [6.433, 2.565, 20.452], [8.832, 0.815, 22.461], [4.634, 4.276, 11.755], [9.411, 4.14, 17.08], [2.439, 9.569, 22.043], [1.197, 6.139, 18.245], [3.583, 4.323, 22.462], [6.089, 1.675, 12.846], [5.2, 4.269, 18.688], [8.832, 4.314, 22.46], [5.022, 4.324, 20.936], [8.836, 7.817, 22.467], [7.684, 2.564, 22.036], [2.21, 0.558, 13.839], [1.883, 5.595, 16.297], [3.725, 0.543, 12.604], [2.436, 2.572, 22.038], [4.099, 0.895, 16.996], [1.14, 4.322, 22.412], [9.158, 9.565, 20.649], [1.41, 9.51, 18.409], [3.564, 4.381, 14.809], [10.276, 7.817, 20.941], [10.272, 4.316, 20.937], [1.187, 9.56, 20.459], [7.687, 6.066, 22.039], [10.549, 0.827, 18.764], [6.488, 9.37, 18.376], [3.588, 7.824, 22.469], [1.593, 2.623, 18.357], [7.576, 7.61, 18.117], [7.593, 4.578, 17.881], [5.528, 0.844, 18.735], [6.435, 9.563, 20.455], [6.395, 7.817, 22.412], [3.705, 4.697, 16.721], [3.102, 2.683, 16.961], [6.39, 4.32, 22.41], [2.436, 6.072, 22.042], [5.22, 9.531, 16.812], [1.183, 2.565, 20.454], [8.237, 2.292, 17.131], [9.637, 0.78, 16.847], [6.434, 6.067, 20.454], [2.276, 7.834, 17.762], [1.184, 6.066, 20.456], [10.497, 4.119, 18.793], [5.596, 2.263, 16.546], [3.582, 0.823, 22.46], [9.156, 2.564, 20.646], [2.924, 10.57, 15.583], [1.145, 7.816, 22.417], [1.141, 0.821, 22.411], [8.201, 10.009, 17.487], [6.25, 6.131, 18.288], [5.21, 7.826, 18.909], [10.272, 0.816, 20.937], [7.071, 1.84, 14.797], [3.764, 7.684, 14.5], [2.974, 2.969, 11.684], [1.716, 2.38, 13.749], [1.737, 7.939, 15.392], [4.084, 5.943, 12.912], [7.398, 7.762, 15.302], [6.553, 3.489, 11.704], [9.912, 6.082, 17.293], [9.106, 0.558, 14.782], [8.269, 6.487, 11.08], [2.67, 0.651, 18.418], [1.59, 4.192, 14.578], [0.347, 2.538, 16.746], [9.253, 8.039, 17.109], [5.639, 10.044, 14.239], [7.577, 3.787, 13.882]]}, "run_times": ["melt and quench of 2 cells with the learned potential PET-MAD, 64 runs (161 atoms): 2,062 to 7,058 s each on 4 vCPUs (AMD EPYC, Intel Xeon).", "r²SCAN relaxation, 128 runs (161 atoms): 92 to 856 s each on 16 vCPUs (AMD EPYC, Intel Xeon).", "HSE06 single point, 4 runs (161 atoms): 427 to 442 s each on 16 vCPUs (AMD EPYC)."]}